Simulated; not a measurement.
{"formula": "GeVTe3", "space_group": "P-1", "property": "magnetic ground state among collinear orders", "method": {"name": "r²SCAN+rVV10", "program": "dft", "known_error": "On metals of V to Ni other than oxides and halides in our tests, it told rightly whether a magnet has a net moment or is an antiferromagnet in 82 of 96, made strong magnets' net moments 14% too large on average, and gave moments to 13 of 22 that have no magnetic order. Its competing phases and elements may have used any of our builds. Put on one zero, their energies agreed within 0.13 meV per atom in nine of ten, but about one magnetic run in fifty ended in another state."}, "notes": ["The moments are spins alone, and a site's is that within a sphere whose radius is about 0.4 of its atom's shortest bond.", "A label such as Te3 counts that element's sites, in the structure's order.", "The values with spin–orbit coupling rest on a further run, with no atom moved and the spins started along c. All the others leave it out.", "Plain r²SCAN's moments in the antiferromagnetic metals that we tested were about right where the measured ones are large, but 1 to 2 μB too high where those are about 2 μB or less. Plain r²SCAN also gives moments, small or large, to many metals that have no magnetic order."], "caution": "Some of these results are doubtful; see the notes after them.", "structure": {"cell": {"a": 6.874, "b": 6.901, "c": 7.894, "alpha": 116.16, "beta": 90.18, "gamma": 119.18}, "sites": [["Ge", "2i", 0.0592, 0.1176, 0.1755], ["V", "2i", 0.3403, 0.6597, 0.0033], ["Te", "2i", 0.0807, 0.5321, 0.2529], ["Te", "2i", 0.2745, 0.189, 0.7381], ["Te", "2i", 0.4509, 0.1668, 0.2498]], "relaxed_in": "r²SCAN+rVV10", "starting_structure": "a calculated one from the Alexandria database"}, "values": {"magnetic_order": "antiferromagnetic", "kind_of_order_is_decided_in_this_method": false, "net_moment_μB_per_formula_unit": 0.0, "site_moments_μB": {"V": [1.99, -1.99], "Te3": [0.06, -0.06], "Te2": [0.07, -0.07]}, "with_spin_orbit": {"sizes_of_spin_moments_μB": {"V": 2.03}}, "without_it_on_the_same_k_points": {"sizes_of_spin_moments_μB": {"V": 2.0}}, "list_of_orders": [{"order": "the ground state's order (spins opposed in none of the V–V pairs at 3.78 Å, all at 4.07 Å, none at 4.13 Å and none at 6.76 Å)", "energy_meV_per_magnetic_atom": -6.7}, {"order": "spins opposed in none of the V–V pairs at 3.78 Å, all at 4.07 Å, none at 4.13 Å and all at 6.76 Å", "energy_meV_per_magnetic_atom": -4.1}, {"order": "spins opposed in none of the V–V pairs at 3.78 Å, none at 4.07 Å, all at 4.13 Å and all at 6.76 Å", "energy_meV_per_magnetic_atom": -1.2}, {"order": "parallel spins", "energy_meV_per_magnetic_atom": 0}, {"order": "spins opposed in all of the V–V pairs at 3.78 Å, none at 4.07 Å, none at 4.13 Å and none at 6.76 Å", "energy_meV_per_magnetic_atom": 10.0}]}, "ground_state": {"method": "r²SCAN+rVV10", "program": "dft", "energy_above_hull_meV_per_atom": 44}, "notes_on_the_results": {"notes": ["By their coarse meshes of k-points, the list's energies can be several meV off.", "The magnetic order is undecided, since the lowest states are too close to rank with confidence. One of them has a net moment of 2.0 μB per formula unit, and the values are for another. Spins are parallel out to 3.78 Å, and opposed in all of the V–V pairs at 4.07 Å and in none at 4.13 Å. The spins form (100) layers 1.8 to 3.9 Å apart, two up and two down.", "This is the lowest state found from 25 collinear starts. The list's distances and energies, per V, are from rougher runs with fewer k-points, on one structure close to the final one. With the two compared states relaxed and with the full k-points, this state lies 3.7 meV per V below parallel spins. The list leaves out further states, from +17.1 up.", "The ground state's bands, in r²SCAN+rVV10, touch or overlap only slightly, and that functional can close a real gap.", "Spin–orbit coupling takes the ground state's density of states at the Fermi level from 0.09 to 0.23 per eV per atom."]}}